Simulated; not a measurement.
{"formula": "YPdPtAu", "space_group": "Pmmm", "property": "relaxed structure and formation energy", "method": {"name": "r²SCAN", "program": "dft", "known_error": "On alloys and other crystals with few anions or none in our tests, it missed measured formation enthalpies by 0.05 eV per atom and volumes by 1.5% on average. Its competing phases and elements may have used any of our builds. Put on one zero, their energies agreed within 0.13 meV per atom in nine of ten, but about one magnetic run in fifty ended in another state."}, "notes": ["A learned potential took the relaxation's first steps, and DFT finished it. No distortion of lower symmetry was looked for, except any that an order of spins or orbitals brings, so the crystal may be unstable against one.", "The values with spin–orbit coupling rest on a further run, with no atom moved. All the others leave it out.", "The hull is built from a list of measured and predicted phases of these elements, in the same method. Most of those were relaxed by a learned potential and then loosely by DFT, which in a few left the potential's cell as it was.", "In our tests the cohesive energies of 22 transition metals missed by 0.4 eV per atom on average, and a compound carries its elements' errors in proportion.", "The states at the Fermi level are averaged over about 0.1 eV.", "The formation energy is relative to hcp Y (ferromagnetic in r²SCAN, unlike the real metal; the moments lower that metal by about 40 meV per Y atom), fcc Pd (ferromagnetic in r²SCAN, unlike the real metal; the moments lower that metal by about 10 meV per Pd atom), fcc Pt and fcc Au.", "Our list of phases has no other structure of this formula, so none was compared."], "structure": {"cell": {"a": 4.004, "b": 4.199, "c": 4.234}, "sites": [["Y", "1a", 0, 0, 0], ["Pd", "1f", 0.5, 0.5, 0], ["Pt", "1d", 0.5, 0, 0.5], ["Au", "1g", 0, 0.5, 0.5]], "relaxed_in": "r²SCAN", "before_relaxation": {"source": "a calculated one from the Alexandria database", "space_group": "Pmmm", "cell": {"a": 4.018, "b": 4.251, "c": 4.276}, "sites": [["Y", "1a", 0, 0, 0], ["Pd", "1f", 0.5, 0.5, 0], ["Pt", "1d", 0.5, 0, 0.5], ["Au", "1g", 0, 0.5, 0.5]]}}, "values": {"formation_energy_eV_per_atom": -0.927, "energy_above_hull_meV_per_atom": 0, "cohesive_energy_eV_per_atom": 5.26, "band_gap_eV": 0.0, "states_at_fermi_level_per_eV_per_atom": 0.17, "unenhanced_sommerfeld_coefficient_mJ_per_K2_per_mol_of_atoms": 0.39, "density_g_per_cm3": 13.7, "volume_Å3_per_atom": 17.8, "magnetic_order": "none", "formation_energy_with_spin_orbit_eV_per_atom": -0.917, "band_gap_with_spin_orbit_eV": 0.0, "states_at_fermi_level_with_spin_orbit_per_eV_per_atom": 0.16, "dimensions_of_bonding": 3, "is_polar": false, "nearest_neighbours_Å": {"Pt–Au": 2.9, "Y–Pd": 2.9}, "neighbours": {"Y": "4 Pd at 2.90 Å, 4 Pt at 2.91 Å and 4 Au at 2.98 Å [cuboctahedron]", "Pd": "4 Y at 2.90 Å, 4 Au at 2.91 Å and 4 Pt at 2.98 Å [cuboctahedron]", "Pt": "4 Au at 2.90 Å, 4 Y at 2.91 Å and 4 Pd at 2.98 Å [cuboctahedron]", "Au": "4 Pt at 2.90 Å, 4 Pd at 2.91 Å and 4 Y at 2.98 Å [cuboctahedron]"}, "lowest_mixture_of_other_formulas": [{"formula": "Y2Pd5Au", "space_group": "Pbam", "share_of_atoms": 0.4, "formation_energy_eV_per_atom": -0.907, "structure_is_from": "Alexandria"}, {"formula": "Y2Pt5Au", "space_group": "Pbam", "share_of_atoms": 0.4, "formation_energy_eV_per_atom": -1.029, "structure_is_from": "Alexandria"}, {"formula": "YAu3", "space_group": "Pmmn", "share_of_atoms": 0.2, "formation_energy_eV_per_atom": -0.759, "structure_is_from": "the Materials Project"}], "energy_above_that_mixture_meV_per_atom": 0}, "notes_on_the_results": {"notes": ["No lower state came from starting with parallel spins.", "Its electrons could fill whole bands, but these overlap the next by at least 1.97 eV."]}, "run_times": {"relaxation_and_ground_state": ["The learned potential PET-MAD, first guess at the structure, which DFT may not use (4 atoms): 14 s on 4 vCPUs (AMD EPYC).", "r²SCAN single point, 4 runs (4 atoms): from 6 s (128 k-points, spin-polarised) to 8 s (432 k-points, spin-polarised, light settings) on 4 vCPUs (AMD EPYC), summing to 28 s.", "r²SCAN relaxation (4 atoms, 500 k-points, 5 steps): 12 s on 4 vCPUs (AMD EPYC).", "r²SCAN relaxation (4 atoms, 2,904 k-points, 6 steps): 19 s on 16 vCPUs (AMD EPYC).", "r²SCAN single point with band energies (4 atoms, 640 k-points, bands at 498 k-points): 13 s on 4 vCPUs (AMD EPYC).", "r²SCAN single point with density of states (4 atoms, 2,000 k-points): 20 s on 4 vCPUs (AMD EPYC).", "r²SCAN+SOC single point with density of states (4 atoms, 2,000 k-points): 24 s on 16 vCPUs (AMD EPYC).", "Together these used 17 vCPU-minutes."]}}